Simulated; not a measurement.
{"formula": "KLiHgS2", "space_group": "I-4m2", "property": "electric field gradients and quadrupole couplings", "method": {"name": "r²SCAN", "program": "dft", "known_error": "These runs use's own PAW data, which differ from the ground state's."}, "notes": ["The gradients are for atoms at rest. Vzz is the tensor's principal value of largest size. A coupling is the size of eQVzz/h, for the isotope's tabulated quadrupole moment Q (Stone, IAEA, INDC(NDS)-0833, 2021).", "Spin–orbit coupling is left out, which can move the gradients at and beside Hg. In our tests it moved some heavy elements' by next to nothing, and Bi's in Bi₂Se₃ by over half.", "We haven't compared a gradient at Hg with measurement, so the known error doesn't cover it.", "The remaining notes are on the crystal's structure and ground state.", "The gap in r²SCAN is typically 20 to 30% too narrow, by our tests."], "structure": {"cell": {"a": 4.151, "c": 13.565}, "sites": [["K", "2a", 0, 0, 0], ["Li", "2c", 0, 0.5, 0.25], ["Hg", "2d", 0, 0.5, 0.75], ["S", "4e", 0, 0, 0.3615]], "relaxed_in": "r²SCAN", "starting_structure": "a calculated one, made by putting other elements into a structure from the Materials Project or the Crystallography Open Database and relaxing it with the learned potential PET-OMat"}, "values": {"sites": {"K": {"Vzz_1e21_V_per_m2": 0.25, "asymmetry": 0.0, "isotope": "39K", "quadrupole_coupling_size_MHz": 0.36, "highest_NQR_line_MHz": 0.18}, "Li": {"Vzz_1e21_V_per_m2": -0.046, "asymmetry": 0.0, "isotope": "7Li", "quadrupole_coupling_size_MHz": 0.044, "highest_NQR_line_MHz": 0.022}, "Hg": {"Vzz_1e21_V_per_m2": 2.76, "asymmetry": 0.0, "Vzz_axis": "along c", "isotope": "201Hg", "quadrupole_coupling_size_MHz": 25.8, "highest_NQR_line_MHz": 12.9}, "S": {"Vzz_1e21_V_per_m2": -9.27, "asymmetry": 0.77, "isotope": "33S", "quadrupole_coupling_size_MHz": 15.6, "highest_NQR_line_MHz": 8.52}}}, "ground_state": {"method": "r²SCAN", "program": "dft", "energy_above_hull_meV_per_atom": 23, "magnetic_order": "none"}, "run_times": {"this_property": ["r²SCAN single point with electric field gradients (5 atoms, 400 k-points): 25 s on 4 vCPUs (Intel Xeon)."]}}